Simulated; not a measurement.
{"formula": "C9H15N3O6S", "space_group": "P-1", "property": "band gap", "method": {"name": "HSE06, without phonons or spin–orbit coupling, but for the values that name the coupling", "program": "dft", "known_error": ""}, "notes": ["Coordinates of k are in the reciprocal axes of the conventional cell."], "structure": {"cell": {"a": 5.542, "b": 10.569, "c": 11.091, "alpha": 67.17, "beta": 79.54, "gamma": 82.86}, "sites": [["C", "2i", 0.0162, 0.3368, 0.4233], ["C", "2i", 0.0444, 0.5546, 0.1844], ["C", "2i", 0.1233, 0.5466, 0.7894], ["C", "2i", 0.1702, 0.8586, 0.7112], ["C", "2i", 0.1787, 0.4352, 0.3983], ["C", "2i", 0.1892, 0.5464, 0.2763], ["C", "2i", 0.285, 0.7674, 0.6329], ["C", "2i", 0.2991, 0.8455, 0.4836], ["C", "2i", 0.36, 0.6601, 0.2443], ["H", "2i", 0.0566, 0.6387, 0.0893], ["H", "2i", 0.004, 0.162, 0.8423], ["H", "2i", 0.2094, 0.0537, 0.1637], ["H", "2i", 0.2226, 0.0492, 0.8049], ["H", "2i", 0.2328, 0.0951, 0.935], ["H", "2i", 0.2929, 0.4285, 0.4705], ["H", "2i", 0.3142, 0.9557, 0.4529], ["H", "2i", 0.2923, 0.2112, 0.7782], ["H", "2i", 0.2801, 0.2544, 0.1534], ["H", "2i", 0.3407, 0.9357, 0.1146], ["H", "2i", 0.3226, 0.3933, 0.0071], ["H", "2i", 0.4503, 0.8033, 0.4296], ["H", "2i", 0.4683, 0.729, 0.6581], ["H", "2i", 0.4667, 0.6534, 0.8898], ["H", "2i", 0.4954, 0.2464, 0.0293], ["O", "2i", 0.0615, 0.1343, 0.2639], ["O", "2i", 0.2571, 0.5487, 0.8691], ["O", "2i", 0.3123, 0.0355, 0.0892], ["O", "2i", 0.3308, 0.7658, 0.141], ["O", "2i", 0.3167, 0.9203, 0.7383], ["O", "2i", 0.5153, 0.6435, 0.3186], ["N", "2i", 0.1347, 0.6509, 0.6657], ["N", "2i", 0.1868, 0.1293, 0.8396], ["N", "2i", 0.4065, 0.3101, 0.0758], ["S", "2i", 0.0142, 0.8165, 0.4409]], "relaxed_in": "r²SCAN+rVV10", "starting_structure": "a measured one from the Crystallography Open Database"}, "values": {"band_gap_eV": 3.23, "gap_type": "indirect, but nearly direct", "valence_top_at": "zone-boundary point k = (0, 0.5, 0.5)", "conduction_bottom_at": "zone-boundary point k = (0.5, 0.5, 0.5)", "least_direct_gap_eV": 3.24, "least_direct_gap_at": "zone-boundary point k = (0.5, 0.5, 0.5)", "band_gap_with_spin_orbit_eV": 3.23}, "ground_state": {"method": "r²SCAN+rVV10", "program": "dft", "energy_above_hull_meV_per_atom": 113, "band_gap_eV": 2.51, "magnetic_order": "none"}, "notes_on_the_results": {"notes": ["Spin–orbit coupling doesn't change the gap in r²SCAN on this structure, and so is taken not to change HSE06's.", "The remaining notes are on the crystal's structure and ground state.", "Its volume ends 6% smaller than in the measured structure from which it began. The calculation leaves out thermal and zero-point expansion."]}, "run_times": {"this_property": ["HSE06 single point with band energies (68 atoms, 16 k-points, bands at 4 k-points): 35 s on 32 vCPUs (Intel Xeon).", "r²SCAN single point, 2 runs (68 atoms): 6 s (16 k-points) and 32 s (72 k-points) on 16 vCPUs.", "r²SCAN single point with band energies, 2 runs (68 atoms, 16 k-points): 13 s (bands at 14 k-points) and 41 s (bands at 81 k-points) on 16 vCPUs (Intel Xeon).", "r²SCAN+SOC single point with band energies (68 atoms, 16 k-points, with a search for the band edges over many further k-points): 39 s on 16 vCPUs (Intel Xeon).", "Together these used 54 vCPU-minutes.", "Of these, the runs added for a study of the band edges with spin–orbit coupling (methods run: r²SCAN, r²SCAN+SOC) used 35 vCPU-minutes.", "A calculation may also rest on runs that weren't added for it."]}}